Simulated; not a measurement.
{"formula": "SrTeSe2", "space_group": "Pmn2_1", "property": "band gap", "method": {"name": "HSE06, without phonons or spin–orbit coupling, but for the values that name the coupling", "program": "dft", "known_error": "In our tests on 150 semiconductors to which it gave 1 to 4 eV, HSE06 missed the measured gap by 0.3 eV on average, and was up to about 1 eV too narrow in ionic ones."}, "notes": ["HSE06's band edges were sought on its k-mesh, at points where the ground state's bands lie at or near their edges, and where its own levels pointed to a narrower gap. So a place that symmetry doesn't fix is usually taken from those bands, and is only rough.", "The change that spin–orbit coupling makes to the gap is from HSE06 made self-consistent with it.", "In our tests on 16 gaps under 4 eV, HSE06 with the coupling was 0.2 eV narrower than measured on average, and it can be 1 eV narrower in an ionic crystal.", "Coordinates of k are in the reciprocal axes of the conventional cell."], "structure": {"cell": {"a": 7.893, "b": 4.602, "c": 6.924}, "sites": [["Sr", "2a", 0, 0.2269, 0], ["Te", "2a", 0, 0.5835, 0.4159], ["Se", "4b", 0.2365, 0.7428, 0.1664]], "relaxed_in": "r²SCAN+rVV10", "starting_structure": "a calculated one from the Alexandria database"}, "values": {"band_gap_eV": 1.4, "gap_type": "indirect", "valence_top_at": "near k = (0, 0.26, 0.29)", "conduction_bottom_at": "Γ", "least_direct_gap_eV": 1.73, "least_direct_gap_at": "near k = (0.06, 0, 0)", "band_gap_with_spin_orbit_eV": 1.29, "least_direct_gap_with_spin_orbit_eV": 1.63}, "ground_state": {"method": "r²SCAN+rVV10", "program": "dft", "energy_above_hull_meV_per_atom": 71, "band_gap_eV": 0.94, "band_gap_with_spin_orbit_eV": 0.85, "magnetic_order": "none"}, "run_times": {"this_property": ["HSE06 single point with band energies, 2 runs (8 atoms): 13 s (16 k-points, bands at 2 k-points) and 45 s (72 k-points, bands at 7 k-points) on 16 vCPUs (AMD EPYC).", "HSE06+SOC single point with band energies (8 atoms, 16 k-points, bands at 2 k-points): 75 s on 16 vCPUs (AMD EPYC).", "Together these used 35 vCPU-minutes."]}}